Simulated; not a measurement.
{"formula": "BaYF5", "space_group": "P4/mmm", "property": "relaxed structure and formation energy", "method": {"name": "r²SCAN", "program": "dft", "known_error": "On oxides and halides in our tests, it missed measured formation enthalpies by 0.07 eV per atom and volumes by 1% on average. Its competing phases and elements may have used any of our builds. Put on one zero, their energies agreed within 0.13 meV per atom in nine of ten, but about one magnetic run in fifty ended in another state."}, "notes": ["A learned potential took the relaxation's first steps, and DFT finished it. No distortion of lower symmetry was looked for, except any that an order of spins or orbitals brings, so the crystal may be unstable against one.", "The hull is built from a list of measured and predicted phases of these elements, in the same method. Most of those were relaxed by a learned potential and then loosely by DFT, which in a few left the potential's cell as it was.", "In our tests the cohesive energies of 22 transition metals missed by 0.4 eV per atom on average, and a compound carries its elements' errors in proportion.", "A label such as F1 counts that element's sites, in the structure's order.", "The formation energy is relative to bcc Ba, hcp Y (ferromagnetic in r²SCAN, unlike the real metal; the moments lower that metal by about 40 meV per Y atom) and F₂ molecules.", "The relaxed crystal is itself among the listed phases, one from the Materials Project.", "The gap of a halide in r²SCAN is typically 25 to 35% too narrow, by our tests."], "structure": {"cell": {"a": 3.859, "c": 6.629}, "sites": [["Ba", "1a", 0, 0, 0], ["Y", "1d", 0.5, 0.5, 0.5], ["F", "1c", 0.5, 0.5, 0], ["F", "4i", 0, 0.5, 0.3132]], "relaxed_in": "r²SCAN", "before_relaxation": {"source": "a calculated one from the Alexandria database", "space_group": "P4/mmm", "cell": {"a": 3.905, "c": 6.759}, "sites": [["Ba", "1a", 0, 0, 0], ["Y", "1d", 0.5, 0.5, 0.5], ["F", "1c", 0.5, 0.5, 0], ["F", "4i", 0, 0.5, 0.3146]]}}, "values": {"formation_energy_eV_per_atom": -4.362, "energy_above_hull_meV_per_atom": 31, "cohesive_energy_eV_per_atom": 5.87, "band_gap_eV": 7.38, "gap_is_direct": true, "least_direct_gap_eV": 7.38, "density_g_per_cm3": 5.4, "volume_Å3_per_atom": 14.1, "magnetic_order": "none", "dimensions_of_bonding": 3, "is_polar": false, "nearest_neighbours_Å": {"Y–F": 2.29, "Ba–F": 2.73}, "neighbours": {"Ba": "12 F (4 at 2.73 and 8 at 2.83 Å) [BaF₁₂ cuboctahedron]", "Y": "8 F at 2.29 Å [YF₈ cube]", "F1": "4 Ba at 2.73 Å", "F2": "2 Y at 2.29 Å (115° apart) and 2 Ba at 2.83 Å"}, "shortest_distances_of_other_pairs_Å": {"Ba–Ba": 3.86, "Y–Y": 3.86}, "lowest_mixture_of_other_formulas": [{"formula": "Ba4Y3F17", "space_group": "P1", "share_of_atoms": 0.686, "formation_energy_eV_per_atom": -4.376, "structure_is_from": "the Materials Project"}, {"formula": "BaY2F8", "space_group": "C2/m", "share_of_atoms": 0.314, "formation_energy_eV_per_atom": -4.432, "structure_is_from": "the Materials Project"}], "energy_above_that_mixture_meV_per_atom": 31}, "notes_on_the_results": {"notes": ["Through its 12 F, Ba shares faces with 4 Ba, edges with 8 Y, and corners with 4 Ba. Through its 8 F, Y shares edges with 8 Ba and 4 Y.", "Another structure of this formula, one from the Materials Project in space group C2/c, lies 23 meV per atom below the crystal. That structure has a formation energy of −4.385 eV per atom and 15.0 Å³ per atom, and is listed with 14 atoms in its primitive cell. On its own mesh of k-points, that structure's gap is 8.2 eV in r²SCAN.", "No moments survive from a start with parallel spins.", "The band gap is direct, at Γ."]}, "run_times": {"relaxation_and_ground_state": ["The learned potential PET-MAD, first guess at the structure, which DFT may not use (7 atoms): 16 s on 4 vCPUs (AMD EPYC).", "r²SCAN single point, 2 runs (7 atoms): 7 s (100 k-points, spin-polarised) and 7 s (384 k-points) on 4 vCPUs (AMD EPYC).", "r²SCAN relaxation (7 atoms, 100 k-points, 4 steps): 8 s on 4 vCPUs (AMD EPYC).", "r²SCAN single point with band energies, 2 runs (7 atoms, 100 k-points): 6 s (bands at 6 k-points) and 8 s (bands at 65 k-points) on 4 vCPUs (AMD EPYC).", "Together these used 3.5 vCPU-minutes."]}}